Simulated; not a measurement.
{"formula": "AcMg2TaN4", "space_group": "Pmn2_1", "property": "effective masses", "method": {"name": "r²SCAN without spin–orbit coupling or phonons, as the bare bands' conductivity masses, averaged over each edge's carriers at 300 K", "program": "The DFT code and BoltzTraP2 26.3.1", "known_error": "In our tests against HSE06 with spin–orbit coupling, r²SCAN's mean masses were 8% off for the electrons of 12 semiconductors and 13% off for the holes of nine, which were mostly too light."}, "notes": ["A carrier's mass is the harmonic mean over directions.", "The distance to the next band is the least at one k-point, among the states within 0.1 eV of the edge.", "Spin–orbit coupling on its heavy atoms can change the masses markedly.", "Coordinates of k are in the reciprocal axes of the conventional cell.", "The remaining notes are on the crystal's structure and ground state.", "The gap in r²SCAN is typically 20 to 30% too narrow, by our tests."], "values": {"electron_mass_mₑ": 0.48, "electron_masses_by_direction_mₑ": {"along a": 0.38, "along b": 0.53, "along c": 0.57}, "electron_density_of_states_mass_mₑ": 0.48, "effective_density_of_conduction_states_at_300_K_per_cm3": 8.4e+18, "conduction_bottom_at": "Γ", "distance_to_the_next_conduction_band_eV": 0.9, "hole_mass_mₑ": 1.6, "hole_masses_by_direction_mₑ": {"along a": 0.66, "along b": 3.7, "along c": 13}, "hole_density_of_states_mass_mₑ": 3.8, "effective_density_of_valence_states_at_300_K_per_cm3": 1.9e+20, "valence_top_at": "zone-boundary point k = (0, 0.5, 0)", "distance_to_the_next_valence_band_eV": 0.0}, "structure": {"cell": {"a": 7.595, "b": 5.827, "c": 5.576}, "sites": [["Mg", "4b", 0.2492, 0.171, 0], ["Ac", "2a", 0, 0.3091, 0.4876], ["Ta", "2a", 0, 0.7004, 0.0045], ["N", "2a", 0, 0.3647, 0.9615], ["N", "2a", 0, 0.7315, 0.3527], ["N", "4b", 0.2083, 0.842, 0.8681]], "relaxed_in": "r²SCAN", "starting_structure": "a calculated one from the Alexandria database"}, "ground_state": {"method": "r²SCAN", "program": "dft", "energy_above_hull_meV_per_atom": 6, "magnetic_order": "none"}, "run_times": {"this_property": ["r²SCAN single point with band energies (16 atoms, 36 k-points, bands at 45 k-points): 81 s on 4 vCPUs (Intel Xeon).", "r²SCAN single point with band energies, 5 runs (16 atoms, 36 k-points): from 11 s (bands at 67 k-points) to 63 s (bands at 320 k-points) on 16 vCPUs, summing to 3.8 min.", "BoltzTraP2, band interpolation and Boltzmann transport (16 atoms, 5 bands, 566 irreducible k-points): 17 s on 4 vCPUs (AMD EPYC).", "Together these used 67 vCPU-minutes."]}}